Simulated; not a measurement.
{"formula": "La8Ge3Se5", "space_group": "R-3m", "property": "surface energy and work function", "of": {"face": "(1 0 -1 1)", "terminations": ["GeSe (out of GeSe3), with 4 La at 1.80 Å beneath it as cut", "2 Se (out of GeSe3), with 4 La at 1.80 Å beneath it as cut"]}, "method": {"name": "r²SCAN+rVV10 on a slab", "program": "dft", "known_error": "In our r²SCAN tests, work functions were 0.2 eV too low on average and up to 0.7 (37 faces of 16 crystals), and five elements' mean surface energies within 21% of measurement; compounds' are untested."}, "notes": ["The surface stress is rough: in our test on one face of a metal, it went from 0.8 to 1.9 N/m with the mesh and the thickness.", "The cut shares one plane's atoms unevenly between the two sides, and a face that ends in a whole plane can have very different values.", "The cut breaks 13.7 La–Se (3.08 to 3.14 Å) and 4.6 La–Ge (3.03 to 3.05 Å) bonds per nm², for the two new faces together.", "The slab's two sides differ, so its energy and stress are their means, and any pair of numbers is in the order of the terminations.", "The slab is bare and stoichiometric. A learned potential (PET-OMat) chose its cut and starting positions, from which r²SCAN+rVV10 relaxed it, with its middle held. A reconstruction may have been missed, and no other thickness was tried."], "values": {"mean_surface_energy_J_per_m2": 1.42, "work_function_eV": [4.38, 3.9], "mean_tensile_surface_stress_averaged_over_directions_N_per_m": -0.1, "outer_atoms_move_out_from_slab_middle_A": [{"Se": -0.21, "Ge": -0.34}, {"Se": -0.22}]}, "structure": {"cell": {"a": 8.727, "c": 21.345}, "sites": [["La", "6c", 0, 0, 0.2472], ["La", "18h", 0.1638, 0.8362, 0.0862], ["Ge", "9d", 0.5, 0, 0.5], ["Se", "3a", 0, 0, 0], ["Se", "3b", 0, 0, 0.5], ["Se", "9e", 0.5, 0, 0]], "relaxed_in": "r²SCAN+rVV10", "starting_structure": "a guess, made by putting other elements into another crystal's structure, and relaxing or resizing it with learned potentials", "slab": {"atoms": 32, "thickness_A": 14.2, "surface_cell": {"a": 8.72, "b": 8.72, "gamma": 119.9}}}, "ground_state": {"method": "r²SCAN+rVV10", "program": "dft", "energy_above_hull_meV_per_atom": 4, "magnetic_order": "none"}, "notes_on_the_results": {"notes": ["Another cut of this face gives 1.41 J/m², as the mean of its two sides."]}, "run_times": {"this_property": ["The learned potential PET-OMat, first guess at the structure, which DFT may not use (16 atoms): 8 s on 4 vCPUs (AMD EPYC).", "The learned potential PET-OMat, screening and relaxations of candidate slabs, 3 runs (at most 112 atoms): from 30 s (1 face) to 3.0 min (12 faces) on 16 vCPUs, summing to 4.2 min.", "r²SCAN+rVV10 relaxation in a fixed cell, 4 runs (32 atoms, 25 k-points, cell with vacuum): from 2.4 min (4 steps) to 3.6 min (5 steps) on 16 vCPUs (Intel Xeon), summing to 12 min.", "r²SCAN+rVV10 single point, 7 runs: from 74 s (16 atoms, 490 k-points) to 3.3 min (32 atoms, 49 k-points, cell with vacuum) on 16 vCPUs (Intel Xeon), summing to 15 min.", "Together these used 8.3 vCPU-hours.", "These runs were for 4 cuts of its faces together."]}}